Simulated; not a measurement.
{"formula": "La2Au4Zn3Al", "space_group": "P-4m2", "property": "orbital make-up of the electronic states", "method": {"name": "r²SCAN, with Löwdin's projections of the states", "program": "our DFT code", "known_error": "In our tests on 61 crystals, our DFT code and VASP agreed within 0.05 eV on a centre and 1 point on a share nine times in ten, but another choice of orbitals often changes a share by 10 to 60% of itself, and typically moves a centre by 0.1 eV, or by 0.3 for an early metal's d and 0.7 for a metal's p."}, "notes": ["Our DFT code projects the states on free atoms' orbitals, made orthogonal by Löwdin's method, and our own script averages over energy, so counts and shares are approximate.", "A shell's centre is the mean energy of the middle 80% of its filled states, over all its element's atoms, and its marks are the means around their 10% and 90% points. Its count includes its share of the bonds, so a formally empty shell has one too.", "In our tests against measurement (in arXiv:1505.05245 and arXiv:2007.11150), r²SCAN put the d states of Zn and Cd 1.6 to 3.2 eV too high.", "Energies are from the Fermi level, and states are counted down to −12 eV, or −17 for La 5d, Zn 3d and Al 3p. A shell may have gaps between its marks, so its centre is a mean and needn't be a level. Weight in a distant band can pull a mark far out, and the centre too.", "Densities of states are of both spins, and are converged to about 5%, except beside narrow peaks and in dips. Those at the Fermi level are averaged over about 0.1 eV, so beside a steep edge they take in its tail.", "The rest of the states lies in shells that aren't named, such as most elements' outer s, or in no orbital, as between the atoms. Most metals' empty p shells aren't projected on, so their neighbours' counts and shares take in part of that weight.", "The d shell of La is wide enough to take in part of the neighbours' states, so its weight in the filled states and at the Fermi level can be too high.", "The f shell of La is empty in the free atom, so its count is mixed in from other states, and its weight in the filled states and at the Fermi level depends much on the projection.", "These states are calculated without spin–orbit coupling, which would split Au 5d."], "values": {"filled_shells": {"La 5d": {"electrons_per_atom": 2.3, "centre_eV": -2.39, "lower_mark_eV": -6.5, "upper_mark_eV": -0.2}, "La 4f": {"electrons_per_atom": 0.2, "centre_eV": -1.84, "lower_mark_eV": -5.6, "upper_mark_eV": -0.2}, "Au 5d": {"electrons_per_atom": 9.7, "centre_eV": -5.01, "lower_mark_eV": -6.5, "upper_mark_eV": -3.9}, "Zn 3d": {"electrons_per_atom": 10.0, "centre_eV": -7.48, "lower_mark_eV": -7.7, "upper_mark_eV": -6.4}, "Al 3p": {"electrons_per_atom": 2.6, "centre_eV": -2.81, "lower_mark_eV": -6.7, "upper_mark_eV": -0.3}}, "states_at_the_fermi_level_per_eV_per_atom": 0.65, "mean_states_per_eV_per_atom_in_ranges_from_the_fermi_level": {"−1.5 to 0 eV": 0.45, "−0.3 to 0 eV": 0.58, "0 to 0.3 eV": 0.61, "0 to 1.5 eV": 0.5}, "shares_at_the_fermi_level_percent": {"La 5d": 42, "Al 3p": 10, "Au 5d": 5, "La 4f": 4, "Zn 3d": 1, "the rest": 39}, "states_at_the_fermi_level_per_eV_per_atom_of_its_element": {"La 5d": 1.36, "La 4f": 0.13, "Au 5d": 0.075, "Zn 3d": 0.011, "Al 3p": 0.65}}, "structure": {"cell": {"a": 4.489, "c": 10.282}, "sites": [["La", "2g", 0, 0.5, 0.2489], ["Au", "1a", 0, 0, 0], ["Au", "1b", 0.5, 0.5, 0], ["Au", "2g", 0, 0.5, 0.6269], ["Zn", "1c", 0.5, 0.5, 0.5], ["Zn", "2g", 0, 0.5, 0.8724], ["Al", "1d", 0, 0, 0.5]], "relaxed_in": "r²SCAN", "starting_structure": "a calculated one from the Alexandria database"}, "ground_state": {"method": "r²SCAN", "program": "our DFT code", "energy_above_hull_meV_per_atom": 14, "magnetic_order": "none"}, "notes_on_the_results": {"notes": ["Within 1.5 eV of the Fermi level the density of states, per eV and atom and averaged over about 0.1 eV, is highest (0.66) at +0.40 eV. Within 1.5 eV of the Fermi level it is lowest (0.25) at the lower end of that range."]}, "run_times": {"this_property": ["Our DFT code, r²SCAN single point with density of states (10 atoms, 256 k-points, 1,575-point k-mesh for the density of states): 34 s on 16 vCPUs (AMD EPYC)."]}}